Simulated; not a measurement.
{"formula": "CuGaS2", "space_group": "I-42d", "property": "the electronic and static permittivities, Born charges and optical vibrations at Γ", "method": {"name": "the dielectric response, starting from the crystal as relaxed in r²SCAN", "program": "our DFT code", "run_in": "r²SCAN", "as_run": ["Our DFT code calculated the response to a field and the vibrations at Γ by perturbation theory in r²SCAN, for the relaxed crystal. The k-mesh may be coarse for the vibrations. It wasn't refined further, since a small error in their forces would change the static permittivity by under 4%."], "by_quantity": ["birefringence: r²SCAN, of the electrons alone, at long wavelengths; in size", "refractive index: r²SCAN, of the electrons alone, at long wavelengths"], "in_general": "Perturbation theory gives the electronic permittivity and, except in most magnets, the Born charges. Where it can't take the ground state's functional, another stands in. Harmonic vibrations give the ions' part. Against measurements, r²SCAN's electronic permittivity was typically 5% off (HSE06's 2%), at worst 31% high or 66% low, and the top frequency 3%. Across 120 crystals, r²SCAN's static permittivity was typically 4% off below 20, and 21% above. Our DFT code gives the electrons' response and force constants. A repeat uses VASP. Our own scripts take slopes where runs give only forces or Berry phases, impose symmetry and sum rules, find the modes, and apply Gonze and Lee's formulas.", "caveats": ["In our tests r²SCAN's ε∞ was 7% above measurement in GaAs, but 29% in Cu₂O, whose band edge has d states."]}, "notes": ["Our DFT code calculated the response to a field and the vibrations at Γ by perturbation theory in r²SCAN, for the relaxed crystal. The k-mesh may be coarse for the vibrations. It wasn't refined further, since a small error in their forces would change the static permittivity by under 4%."], "caution": "Some of these results are doubtful; see the notes after them.", "values": {"electronic_permittivity": 7.43, "static_permittivity": 9.8, "refractive_index": 2.726, "birefringence": 0.007, "lowest_optical_vibration_at_Γ_in_cm⁻¹": 84, "highest_vibration_at_Γ_without_the_longitudinal_shift_in_cm⁻¹": 361, "highest_vibration_at_Γ_with_the_longitudinal_shift_in_cm⁻¹": 390}, "structure": {"cell": {"a": 5.319, "c": 10.513}, "sites": [["Cu", "4a", 0, 0, 0], ["Ga", "4b", 0, 0, 0.5], ["S", "8d", 0.2501, 0.25, 0.125]], "relaxed_in": "r²SCAN", "starting_structure": "a measured one from the Crystallography Open Database"}, "notes_on_the_results": {"notes": ["Electronic permittivity ε∞, with the ions held: 7.45 in the plane of a and b and 7.41 along c, with a mean of 7.43. Well below the gap and above the vibrations, the mean gives a refractive index of 2.726, and the birefringence is 0.007, with the lower index for a field along c. In r²SCAN, whose gaps are usually too narrow, the least direct gap is only 1.25 eV, so the index and the figures that follow from it may be too large. In our tests r²SCAN's ε∞ was 7% above measurement in GaAs, but 29% in Cu₂O, whose band edge has d states.", "Born charges in e, as means over directions: Cu +0.65, Ga +2.75, S −1.70 (principal values −2.60, −1.46 and −1.04).", "Static permittivity, with the ions free and the cell held: 9.53 in the plane of a and b and 10.2 along c, with a mean of 9.76. Of the 2.33 that the ions add to the mean, 0.73 comes from the vibration at 327 cm⁻¹ (kinetic energy 67% S and 31% Ga), 0.51 from that at 254 cm⁻¹ (74% S, 16% Cu and 10% Ga) and 0.46 from that at 267 cm⁻¹ (79% S and 15% Cu). The polar vibrations' mean frequency, weighted by what each adds and taken over inverse squares, is 297 cm⁻¹. That leaves out those under 254 cm⁻¹, which together add only 0.10.", "Optical vibrations at Γ, without the longitudinal shift, in cm⁻¹: 84* (×2), 101*, 107, 121* (×2), 168* (×2), 198, 254*, 267* (×2), 297, 310, 327* (×2), 350, 353* (×2), 355, 361*. Those marked * are infrared-active. The lowest one's kinetic energy is 76% Cu and 15% S, and the highest one's 83% S and 16% Ga. With the field that a long polar wave brings, the highest frequency in any direction is 390 cm⁻¹, and that vibration's kinetic energy is 78% S and 22% Ga."], "on_the_method": {"caveats": ["In r²SCAN, whose gaps are usually too narrow, the least direct gap is only 1.25 eV, so the index and the figures that follow from it may be too large."]}}, "run_times": {"this_calculation": ["Our DFT code, r²SCAN DFPT Γ-point phonons, permittivity and Born charges with their ground state (8 atoms, 147 k-points, 960-point k-mesh for the field's response in a reduced basis, 2,400-point k-mesh for the sum of the electric susceptibility): 5.2 min on 16 vCPUs (AMD EPYC)."]}}